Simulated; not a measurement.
{"formula": "Sc2VMoO6", "space_group": "R3", "property": "lattice thermal conductivity", "of": {"temperature_K": 300}, "method": {"name": "the phonons' Boltzmann equation with three-phonon, four-phonon and isotope scattering but none by spins, and wave-like tunnelling between branches, on forces from r²SCAN+U", "program": "Our DFT code, phono3py 4.13 and FourPhonon 1.3, with our own scripts for the force constants", "known_error": "In our test of r²SCAN near 300 K on 44 crystals that are bonded in three dimensions, it lay typically 13% above single crystals' measured values and 50% above polycrystals', and one in ten was off by a factor of 2. None of those was a metal or a magnet, or held hydrogen."}, "notes": ["The conductivity is a mean over directions, for the perfect lattice as it is at 0 K, whether or not that survives to this temperature.", "The force constants were fitted to the forces in 70 randomly displaced supercells, with Born charges found by perturbation theory in our DFT code with PBEsol+U, on the crystal as relaxed in that, with a U of 4.38 eV on Mo and 2.4 eV on V.", "The forces are those of the antiferromagnetic state that was calculated, at 0 K. Heat that the spins carry is left out, and so is their scattering of phonons. That scattering would lower the lattice's part, above all where the spins are disordered. In our test at 300 K, MnF₂, MnO and MnTe, and NiO and Fe₂O₃ with a U, came out at 0.7 to 1.4 times their measured conductivities, but Cr₂O₃ at 3.4 times.", "The strongest bonds set the cubic forces' share, which says little of a loosely held atom.", "The carriers' medians are weighted by the heat that each mode carries, and that of the free path needn't be the product of the other two. These medians follow whichever modes still carry the heat, so more scattering can raise them.", "Branches are counted from the lowest at each wavevector.", "The phonons' mesh has 1,089 wavevectors, and a listed mode's share of the heat is that of all its equivalent wavevectors together. The modes nearest Γ also stand for the longer waves that the mesh misses, so their shares, and those of the lowest frequencies, depend on the mesh.", "Tunnelling between branches is in the conductivity, and is left out of the shares of the heat and of the medians.", "The crystal is taken as perfectly ordered, and any mixing of its elements on one kind of site, as in a solid solution, would usually lower the conductivity, and greatly if their masses differ widely.", "An element's sites are numbered in the order in which the structure lists them.", "The heat capacity and the diffusivity too are the vibrations' alone.", "Wavevectors q are in the reciprocal axes of the conventional cell.", "The remaining notes are on the crystal's structure and ground state.", "In r²SCAN+U, our DFT code puts Mo₂O₃, of which our lists have no measured sample, 0.2 eV per Mo below a mixture of Mo and MoO₂, with the metal at its fitted energy. VASP, whose U acts on other orbitals, puts it 0.1 eV above. So the energy of a reaction in which trivalent Mo changes its valence is unsure by a few tenths of an eV per Mo, which can bear on the energy above the hull.", "The gap in r²SCAN+U may be too narrow, but a U on Mo or W can also open a gap in a crystal that is really a metal.", "r²SCAN+U can choose the wrong magnetic order, or give one to a crystal that really has none."], "structure": {"cell": {"a": 5.271, "c": 14.189}, "sites": [["Sc", "3a", 0, 0, 0], ["Sc", "3a", 0, 0, 0.499], ["V", "3a", 0, 0, 0.7058], ["Mo", "3a", 0, 0, 0.2056], ["O", "9b", -0.002, 0.7056, 0.6094], ["O", "9b", 0.033, 0.3512, 0.7732]], "relaxed_in": "r²SCAN+U (U = 1 eV on V and 2.7 eV on Mo)", "starting_structure": "a calculated one from the Alexandria database"}, "values": {"conductivity_W_per_m_K": 14, "conductivity_by_axis_W_per_m_K": {"a": 14, "b": 14, "c": 14}, "isotopically_pure_conductivity_W_per_m_K": 14, "conductivity_in_100_nm_grains_W_per_m_K": 8.0, "frequency_below_which_heat_is_carried_in_100_nm_grains_cm-1": {"50%": 111, "90%": 259}, "percent_of_heat_by_the_lowest_three_branches_in_100_nm_grains": 74, "lattice_thermal_diffusivity_mm2_per_s": 4.9, "isochoric_heat_capacity_MJ_per_m3_K": 2.79, "heat_carriers": {"median_free_path_nm": 61, "median_speed_km_per_s": 3.8, "median_lifetime_ps": 12, "percent_of_heat_capacity_that_carries_half_the_heat": 0.89}, "frequency_below_which_heat_is_carried_cm-1": {"50%": 84, "90%": 227}, "percent_of_heat_by_frequency_cm-1": {"0 to 50": 18, "50 to 100": 41, "100 to 150": 23, "150 to 200": 6, "200 to 250": 5, "250 to 300": 3, "over 300": 4}, "percent_of_heat_by_branch": {"1": 27, "2": 29, "3": 28, "4": 2, "5": 1, "6": 2, "7 to 30": 10}, "modes_that_carry_the_most_heat": [{"branch": 3, "at": "q = (1/11, 0, 0)", "equivalent_wavevectors": 6, "frequency_cm-1": 54, "speed_km_per_s": 8.0, "lifetime_ps": 53, "percent_of_heat": 8.1}, {"branch": 3, "at": "q = (0, 0, 1/3)", "equivalent_wavevectors": 2, "frequency_cm-1": 57, "speed_km_per_s": 7.1, "lifetime_ps": 67, "percent_of_heat": 3.8}, {"branch": 2, "at": "q = (1/11, 0, 0)", "equivalent_wavevectors": 6, "frequency_cm-1": 28, "speed_km_per_s": 4.2, "lifetime_ps": 80, "percent_of_heat": 3.3}, {"branch": 2, "at": "q = (0, 1/11, 1/3)", "equivalent_wavevectors": 6, "frequency_cm-1": 41, "speed_km_per_s": 4.2, "lifetime_ps": 74, "percent_of_heat": 3.1}, {"branch": 1, "at": "q = (1/11, 0, 1/3)", "equivalent_wavevectors": 6, "frequency_cm-1": 38, "speed_km_per_s": 3.8, "lifetime_ps": 79, "percent_of_heat": 2.7}, {"branch": 1, "at": "q = (0, 1/11, 1/3)", "equivalent_wavevectors": 6, "frequency_cm-1": 39, "speed_km_per_s": 3.9, "lifetime_ps": 65, "percent_of_heat": 2.4}, {"branch": 3, "at": "q = (1/11, 0, 1/3)", "equivalent_wavevectors": 6, "frequency_cm-1": 78, "speed_km_per_s": 7.4, "lifetime_ps": 17, "percent_of_heat": 2.3}, {"branch": 1, "at": "q = (1/11, 0, 0)", "equivalent_wavevectors": 6, "frequency_cm-1": 24, "speed_km_per_s": 3.6, "lifetime_ps": 64, "percent_of_heat": 2.0}], "heat_capacity_weighted_anharmonic_linewidth_percent_of_frequency": 1.2, "cubic_forces_at_classical_thermal_displacements_percent_of_harmonic": 14, "four_phonon_percent_of_heat_carrying_phonons_scattering": 3, "tunnelling_percent_of_conductivity": 2}, "ground_state": {"method": "r²SCAN+U", "program": "our DFT code", "energy_above_hull_meV_per_atom": 32, "magnetic_order": "antiferromagnetic"}, "notes_on_the_results": {"notes": ["The conductivity would be 3% higher without four-phonon scattering, and unchanged in the relaxation-time approximation.", "Our own correction for the longest sound waves, which phono3py's mesh samples poorly, gives 13% of the conductivity.", "The grains' walls are taken to scatter every phonon. The conductivity in grains includes 0.32 W/(m K) of tunnelling, which was calculated again with the walls' scattering added to the modes' widths.", "By the fitted force constants, the lowest optical mode at Γ is 199 cm⁻¹, moving the atoms mostly along c, with 45% of its kinetic energy on Sc (34% on Sc2 and 11% on Sc1), 31% on Mo and 22% on V; and the lowest mode of the waves that double the cell, at q = (0, 0, 3/2), is 123 cm⁻¹, moving the atoms mostly perpendicular to c, with 52% of its kinetic energy on Mo, 26% on Sc (19% on Sc2) and 22% on O (12% on O2 and 10% on O1). A mode can be low because its atoms are heavy, so these shares needn't show which atom is held most loosely.", "A separate calculation of its harmonic spectrum, by frozen waves, found no imaginary mode at its own wavevectors."]}, "run_times": {"this_property": ["Drawing of randomly displaced supercells: 3 s on 4 vCPUs (AMD EPYC).", "Our DFT code, r²SCAN+U single point, 74 runs (spin-polarised): from 27 s (60 atoms, 2×2×2 k-mesh) to 3.9 min (100 atoms, 18 k-points) on 16 vCPUs, summing to 1.9 h.", "Our DFT code, PBEsol+U single point, 4 runs (20 atoms, spin-polarised): from 9 s (32 k-points, light settings) to 17 s (49 k-points) on 4 vCPUs (AMD EPYC), summing to 52 s.", "Our DFT code, PBEsol+U single point (20 atoms, 196 k-points, spin-polarised): 14 s on 16 vCPUs (AMD EPYC).", "Our DFT code, PBEsol+U search for the lowest filling of the orbitals, 2 runs (20 atoms, 16 k-points, spin-polarised, light settings): 6 to 50 s each on 4 vCPUs (AMD EPYC).", "Our DFT code, PBEsol+U relaxation (20 atoms, 49 k-points, spin-polarised, 6 steps): 17 s on 16 vCPUs (AMD EPYC).", "Our DFT code, PBEsol+U single point with band energies, 2 runs (20 atoms, 196 k-points, spin-polarised): 10 s (bands at 23 k-points) and 20 s (bands at 47 k-points) on 16 vCPUs (AMD EPYC).", "Our DFT code, PBEsol+U DFPT permittivity and Born charges with their ground state (20 atoms, 64 k-points, further k-points of its own for the field's response, spin-polarised): 29 s on 16 vCPUs (AMD EPYC).", "phono3py and FourPhonon, phonon Boltzmann transport with three-phonon scattering and randomly sampled four-phonon processes, after a fit of force constants to given forces (10 atoms, 1,089 three-phonon q-points): 5.5 min on 16 vCPUs (AMD EPYC).", "Together these used 32 vCPU-hours."]}}